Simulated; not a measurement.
{"material": "amorphous In₂O₃", "defect": "Ag in place of In", "method": "These results are calculated by density functional theory, in the hybrid HSE06 unless a key names another functional. The film is modelled by 6 periodic cells, with no surface, which were chosen from 8 for a low energy and a wide gap. First the learned potential PET-MAD-S 1.6 quenched them from the melt at about 60 K/ps, with springs to keep hot anions from pairing. r²SCAN then aged each by keeping whichever of over 100 local disturbances lowered it, and r²SCAN+rVV10 relaxed it to zero stress. Plain r²SCAN then relaxed its atoms once more. Each site is a random In atom of a cell. The film only relaxes about the defect, and isn't melted or annealed with it, so an impurity that was there during growth may be bonded otherwise. Our plane-wave PAW DFT code relaxed each charge at fixed volume and spin, first in r²SCAN (500 eV) from distorted starts and from the neighbouring charges' structures, and then in HSE06 (450 eV) from the best of those, at the k-point (¼, ¼, ¼), with Γ too for the band edges. Spin–orbit coupling and zero-point motion are left out. Charged cells have Kumagai and Oba's correction, and vertical levels that of Gake et al., both in our own code, with the film's dielectric constants from perturbation theory in r²SCAN, at Γ in one to three of its cells.", "known_error": "In our tests, mostly on vacancies, H and main-group guests in oxides and nitrides, a site's thermodynamic level in HSE06 moved by 0.05 eV in VASP at the same structures (root mean square), by 0.2 in a cell four times as large, and by 0.2 with 60% more starts, which moved a mean of six sites by 0.1. Most hardly moved, and a few by 1 eV or more. Those starts moved HSE06's vertical levels by 0.4 eV, and formation energies in both HSE06 and r²SCAN by 0.2, apart from two sites in Si₃N₄. Where we compared them, HSE06's gaps of such cells lay from about 1.5 eV under measured ones (SiO₂ and AlN) to about 1 over (Nb₂O₅), so whether a level near an edge is in a real film's gap isn't settled.", "check_against_measurements": "In HSE06, eleven vertical levels in amorphous oxides were 0.9 eV from measured absorption, photoemission and detrapping energies (root mean square), which misses our bar of 0.6, though an absorption also has the attraction that these leave out. The error in a change was 1.2 eV, against 2.1 for predicting none. HSE06's thermodynamic levels in two silicate glasses failed against redox potentials in melts: under 80% of pairs were in order, and changes were worse than predicting none. A melt compensates each charge and these cells don't, and the errors follow the defect's charge, by about 1 eV for each unit.", "definitions": "A level is the Fermi level at which two relaxed charges are equal in energy, whatever barrier lies between them. A vertical level keeps the atoms of its first charge, and has no attraction between electron and hole. Each method's edges are its own highest filled and lowest empty levels of the same cell with nothing added. They can be tail states, and they and the film's own traps can lie on the miscoordinated atoms that a fast quench leaves. U is the level at which a charge gains an electron less that at which it loses one. It is given only at sites where every carrier is on or beside the defect, and the spin on the Ag changes in both steps with no bond between anions made or broken, so its mean needn't be the difference of the mean levels. A carrier counts as spread if under about half of it lies in a sphere of 15 atoms' volume. So small a cell can't hold a shallow, hydrogen-like state. A state with no unpaired electron is spin-restricted. Each method has its own state of each charge, which is the lowest that it found, except that one with a spread carrier has to be 0.7 eV lower to count, and one with a carrier trapped elsewhere 0.5 eV. Charges that weren't tried can be lower, as the film itself can trap further carriers. A bond is any contact within 0.45 Å of the covalent radii's sum that no third atom bridges at over 80°. Formation energies have the Fermi level at the method's own valence edge, and exchange atoms with fcc Ag and tetragonal In. They leave out what the glass itself gained, where undoing the defect shows a gain. If the Ag held all the change, its formal valence would be the charge plus 3. An atom's spin or share is that in its Voronoi cell.", "charges_tried": ["+1", "0", "−1", "−2"], "site": "1 of 6", "place_angstrom": [1.84, 6.7, 9.29], "bonds_of_the_In_that_was_there_in_r2scan": "O at 2.12, O at 2.15, O at 2.15, O at 2.17, O at 2.22, O at 2.27 Å", "the_host_cells_atoms_by_number_of_bonds_in_r2scan": {"In": {"5": 13, "6": 28, "7": 1}, "O": {"3": 12, "4": 51}}, "structure_before_relaxing_made_from_the_r2scan_host": {"lattice_angstrom": [[11.032, 0.12, -0.12], [0.121, 11.403, -0.137], [-0.122, -0.139, 10.785]], "positions_angstrom": {"In1": [9.65, 4.87, 6.31], "In2": [7.88, 2.33, 7.94], "In3": [6.54, 10.0, 7.52], "In4": [6.27, 4.1, 5.9], "In5": [9.14, 10.82, 5.7], "In6": [10.49, 5.0, 2.98], "In7": [1.48, 9.78, 8.03], "In8": [4.71, 3.44, 9.56], "In9": [9.07, 2.32, 4.21], "In10": [7.63, 8.54, 10.56], "In11": [1.3, 7.07, 5.53], "In12": [3.9, 9.38, 10.35], "In13": [7.4, 5.58, 8.67], "In14": [5.98, 8.79, 2.44], "In15": [9.4, 11.39, 9.0], "In16": [10.43, 6.89, 0.0], "In17": [6.09, 0.4, -0.04], "In18": [8.51, 10.86, 2.52], "In19": [4.2, 5.75, 4.13], "In20": [5.63, 0.68, 4.68], "In21": [3.38, 11.33, 2.55], "In22": [8.11, 2.72, 0.98], "In23": [0.84, 10.87, 4.02], "In24": [10.73, 3.53, 9.24], "In25": [0.56, 1.65, 6.93], "In26": [2.47, 4.25, 6.71], "In27": [9.64, 7.98, 3.02], "In28": [0.61, 9.61, 0.47], "In29": [5.18, 3.11, 2.17], "In30": [4.46, 6.92, 7.6], "In31": [0.08, 1.75, 1.26], "In32": [7.37, 5.61, 2.56], "In33": [3.83, 9.44, 5.34], "In34": [2.07, 2.82, 3.87], "In35": [2.38, 7.63, 2.38], "In36": [2.73, 0.99, 10.05], "In37": [7.23, 7.51, 5.22], "In38": [3.84, 1.33, 7.13], "In39": [9.63, 8.28, 7.76], "In40": [2.28, 4.39, 0.65], "In41": [5.04, 6.34, 0.45], "O42": [11.32, 8.32, 9.04], "O43": [1.25, 2.34, 10.48], "O44": [8.19, 3.18, 5.94], "O45": [7.68, 1.35, 9.94], "O46": [2.03, 0.44, 7.96], "O47": [2.35, 4.81, 4.66], "O48": [10.49, 6.82, 6.45], "O49": [4.59, 5.3, 6.25], "O50": [3.22, 8.25, 8.75], "O51": [1.77, 9.74, 2.3], "O52": [2.76, 11.08, 4.61], "O53": [3.21, 3.07, 8.21], "O54": [5.43, 2.2, 6.05], "O55": [7.74, 0.29, 7.35], "O56": [4.25, 8.27, 1.21], "O57": [9.4, 1.28, 2.34], "O58": [3.17, 7.62, 4.33], "O59": [4.07, -0.02, 0.77], "O60": [2.27, 2.23, 5.83], "O61": [5.77, 9.8, 9.49], "O62": [5.76, 6.7, 9.25], "O63": [0.51, 6.91, 3.53], "O64": [2.31, 6.27, 7.27], "O65": [6.32, 3.76, 8.32], "O66": [4.71, 1.2, 9.24], "O67": [3.56, 5.47, -0.8], "O68": [9.75, 8.83, 0.98], "O69": [7.11, 10.25, 1.09], "O70": [8.75, 7.01, 9.4], "O71": [9.45, 6.16, 1.63], "O72": [8.15, 9.0, 6.35], "O73": [1.39, 7.55, 0.58], "O74": [6.29, 4.51, 0.84], "O75": [9.89, 3.36, 0.29], "O76": [3.86, 2.96, 0.55], "O77": [7.71, 0.51, 4.41], "O78": [5.44, 8.33, 6.4], "O79": [8.49, 3.82, 2.78], "O80": [10.48, 10.32, 7.35], "O81": [6.51, 1.6, 1.68], "O82": [0.45, 3.77, 7.38], "O83": [7.8, 9.0, 3.48], "O84": [1.85, 9.01, 6.16], "O85": [5.81, 4.33, 3.77], "O86": [10.61, 3.81, 4.65], "O87": [10.48, 0.92, 5.24], "O88": [7.49, 5.86, 6.55], "O89": [0.61, 5.17, 10.15], "O90": [10.02, 1.73, 8.23], "O91": [4.06, 1.83, 3.42], "O92": [5.01, 10.98, 6.34], "O93": [8.71, 6.36, 4.12], "O94": [8.34, 9.6, 8.96], "O95": [6.86, 7.3, 1.11], "O96": [2.03, 10.34, 10.03], "O97": [5.9, 6.99, 3.65], "O98": [10.11, 9.96, 3.85], "O99": [1.35, 1.07, 2.79], "O100": [1.04, 3.75, 2.24], "O101": [5.05, 10.3, 3.54], "O102": [3.52, 5.69, 2.01], "O103": [8.98, 4.29, 8.34], "O104": [10.66, 11.5, -0.05], "Ag105": [1.84, 6.7, 9.29]}}, "gap_in_hse06_ev": 2.2, "gap_in_r2scan_ev": 1.18, "levels": [{"charges": "+1/0", "above_valence_edge_in_hse06_ev": 0.71, "below_conduction_edge_in_hse06_ev": 1.49, "above_valence_edge_in_r2scan_ev": 0.26}, {"charges": "0/−1", "above_valence_edge_in_hse06_ev": 1.38, "below_conduction_edge_in_hse06_ev": 0.81, "above_valence_edge_in_r2scan_ev": 0.86}, {"charges": "−1/−2", "above_valence_edge_in_hse06_ev": 2.01, "below_conduction_edge_in_hse06_ev": 0.19, "above_valence_edge_in_r2scan_ev": 1.43}], "vertical_levels": [{"from_charge": "+1", "to_charge": "0", "above_valence_edge_in_hse06_ev": 1.6, "below_conduction_edge_in_hse06_ev": 0.6}, {"from_charge": "0", "to_charge": "+1", "above_valence_edge_in_hse06_ev": -0.02, "below_conduction_edge_in_hse06_ev": 2.21, "notes_on_hse06": ["Here it lies within the valence band."]}, {"from_charge": "0", "to_charge": "−1", "above_valence_edge_in_hse06_ev": 2.71, "below_conduction_edge_in_hse06_ev": -0.52, "notes_on_hse06": ["Here it lies within the conduction band."]}, {"from_charge": "−1", "to_charge": "0", "above_valence_edge_in_hse06_ev": 0.5, "below_conduction_edge_in_hse06_ev": 1.7}, {"from_charge": "−1", "to_charge": "−2", "above_valence_edge_in_hse06_ev": 3.29, "below_conduction_edge_in_hse06_ev": -1.1, "notes_on_hse06": ["Here it lies within the conduction band."]}, {"from_charge": "−2", "to_charge": "−1", "above_valence_edge_in_hse06_ev": 0.87, "below_conduction_edge_in_hse06_ev": 1.32}], "u_by_charge_in_hse06_ev": {"0": 0.67, "−1": 0.62}, "states_in_hse06": [{"charge": "+1", "unpaired_electrons": 1, "carriers": "on or beside the defect", "lowest_of_the_charges_tried_at_fermi_levels": "below 0.71 eV", "formation_energy_in_r2scan_ev": 4.69, "correction_included_in_hse06_ev": 0.1, "bonds_of_the_added_Ag": "O at 1.97, O at 1.99, O at 2.04, O at 2.05, O at 2.24, O at 2.32 Å", "atoms_with_most_spin": [{"atom": "O42", "spin": 0.4, "from_the_added_atom_angstrom": 2.2, "bonds": "In at 2.15, Ag at 2.24, In at 2.27, In at 2.39 Å"}, {"atom": "Ag105", "spin": 0.25}, {"atom": "O67", "spin": 0.15, "from_the_added_atom_angstrom": 2.3, "bonds": "In at 2.09, In at 2.16, In at 2.23, Ag at 2.32 Å"}], "other_minima": [{"uncorrected_energy_over_this_in_hse06_ev": -0.05, "unpaired_electrons": 1, "carriers": "some trapped elsewhere in the film"}, {"uncorrected_energy_over_this_in_hse06_ev": -0.03, "unpaired_electrons": 3, "carriers": "some trapped elsewhere in the film"}], "unpaired_electrons_tried_in_either_method": [1, 3], "starts": {"HSE06": 8, "r²SCAN": 20}, "largest_force_ev_per_angstrom": 0.013, "relaxed_positions_of_atoms_that_moved_over_0.15_angstrom": {"In23": [0.76, 10.96, 3.87], "In34": [1.65, 3.01, 4.03], "O47": [2.21, 5.01, 4.86], "O50": [3.19, 8.11, 8.93], "O52": [2.64, 10.97, 4.59], "O54": [5.53, 2.18, 6.19], "O64": [2.33, 6.22, 7.55], "O67": [3.63, 5.36, -0.7], "O84": [2.03, 8.81, 6.34], "O91": [4.26, 1.7, 3.53]}}, {"charge": "0", "unpaired_electrons": 0, "carriers": "on or beside the defect", "lowest_of_the_charges_tried_at_fermi_levels": "above 0.71 eV and below 1.38 eV", "formation_energy_in_r2scan_ev": 4.95, "bonds_of_the_added_Ag": "O at 1.98, O at 2.00, O at 2.04, O at 2.07, O at 2.49, O at 2.50 Å", "other_minima": [{"uncorrected_energy_over_this_in_hse06_ev": 0.05, "unpaired_electrons": 2}, {"uncorrected_energy_over_this_in_hse06_ev": 0.09, "unpaired_electrons": 0}, {"uncorrected_energy_over_this_in_hse06_ev": 0.11, "unpaired_electrons": 2}], "unpaired_electrons_tried_in_either_method": [0, 2], "starts": {"HSE06": 7, "r²SCAN": 20}, "largest_force_ev_per_angstrom": 0.025, "relaxed_positions_of_atoms_that_moved_over_0.15_angstrom": {"In23": [0.75, 10.97, 3.85], "In34": [1.65, 3.02, 4.01], "O42": [11.13, 8.58, 9.15], "O47": [2.23, 4.99, 4.84], "O50": [3.18, 8.12, 8.91], "O52": [2.63, 10.96, 4.58], "O54": [5.53, 2.17, 6.17], "O64": [2.35, 6.2, 7.51], "O67": [3.78, 5.24, -0.7], "O84": [2.0, 8.82, 6.35], "O91": [4.28, 1.67, 3.53]}}, {"charge": "−1", "unpaired_electrons": 1, "carriers": "on or beside the defect", "lowest_of_the_charges_tried_at_fermi_levels": "above 1.38 eV and below 2.01 eV", "formation_energy_in_r2scan_ev": 5.81, "correction_included_in_hse06_ev": 0.1, "bonds_of_the_added_Ag": "O at 2.12, O at 2.17, O at 2.20, O at 2.32, O at 2.45, O at 2.46 Å", "atoms_with_most_spin": [{"atom": "Ag105", "spin": 0.49}, {"atom": "O50", "spin": 0.17, "from_the_added_atom_angstrom": 2.1, "bonds": "In at 2.08, Ag at 2.12, In at 2.13, In at 2.38 Å"}, {"atom": "O89", "spin": 0.11, "from_the_added_atom_angstrom": 2.2, "bonds": "In at 2.11, In at 2.12, Ag at 2.17, In at 2.18 Å"}, {"atom": "O64", "spin": 0.11, "from_the_added_atom_angstrom": 2.2, "bonds": "In at 2.08, In at 2.13, Ag at 2.20, In at 2.22 Å"}], "other_minima": [{"uncorrected_energy_over_this_in_hse06_ev": 0.1, "unpaired_electrons": 1}], "unpaired_electrons_tried_in_either_method": [1], "starts": {"HSE06": 3, "r²SCAN": 12}, "largest_force_ev_per_angstrom": 0.024, "relaxed_positions_of_atoms_that_moved_over_0.15_angstrom": {"O42": [11.15, 8.55, 9.18], "O47": [2.46, 4.69, 4.62], "O67": [3.74, 5.3, -0.75]}}, {"charge": "−2", "unpaired_electrons": 0, "carriers": "on or beside the defect", "lowest_of_the_charges_tried_at_fermi_levels": "above 2.01 eV", "formation_energy_in_r2scan_ev": 7.24, "correction_included_in_hse06_ev": 0.39, "bonds_of_the_added_Ag": "O at 2.29, O at 2.36, O at 2.43, O at 2.44, O at 2.53 Å", "other_minima": [{"uncorrected_energy_over_this_in_hse06_ev": 1.32, "unpaired_electrons": 2, "carriers": "some away from the defect"}], "unpaired_electrons_tried_in_either_method": [0, 2], "starts": {"HSE06": 3, "r²SCAN": 13}, "largest_force_ev_per_angstrom": 0.021, "relaxed_positions_of_atoms_that_moved_over_0.15_angstrom": {"In11": [1.2, 7.22, 5.54], "In16": [10.52, 6.84, -0.12], "In23": [0.92, 10.77, 4.17], "In34": [2.18, 2.7, 3.82], "O42": [11.15, 8.49, 9.2], "O47": [2.53, 4.62, 4.56], "O50": [3.3, 8.6, 8.36], "O64": [2.36, 6.32, 6.99], "O67": [3.71, 5.31, -0.76], "O68": [9.63, 9.09, 1.17], "O73": [1.19, 7.61, 0.78], "O84": [1.65, 9.2, 5.99], "O89": [0.61, 5.03, 10.3]}}]}